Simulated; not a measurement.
{"material": "amorphous Zr₀.₈Sr₀.₂O₁.₈ on GaN", "family": "amorphous insulators on GaN and silicon carbide", "design": {"channel": "GaN", "host": "Zr", "guest": "Sr", "share": 0.2, "nitrogen": 0}, "what": "one periodic stack of amorphous Zr₀.₈Sr₀.₂O₁.₈ and GaN(0001), with two interfaces", "formula": "Ga120Sr7Zr28H18N120O72", "method": "Quenched from the melt with the learned potential PET-MAD, and partly relaxed in r²SCAN with the channel's inner planes held. The barriers use this stack's line-up, HSE06 edges for the channel, and dielectric-dependent PBE0 edges for the vibrating glass. The channel is two mirrored halves, whose backs are capped with hydrogen and face each other across a gap.", "check_against_measurements": {"summary": "Barriers for holes were compared with 18 photoemission values from three groups, mostly of simple oxides on GaN. A change of insulator within one group's values was 0.63 eV off, against 1.03 eV for predicting no change, but among the metal oxides alone it was hardly better than predicting no change. Barriers for electrons failed the same check (1.6 eV off, no better than no change), and oxynitrides, the interface's own dipole and the other properties are unchecked.", "properties": {"barrier for holes": {"bar": "missed, with an error in a change of 0.63 eV, where 0.5 was allowed and predicting no change gives 1.03", "least_change_taken_as_resolved": "0.65 eV"}}, "failed": {"barrier for electrons": "an error in a change of 1.63 eV, against a bar of 0.50 and 1.60 for predicting no change"}}, "known_limit": "Against 12 measured cases on GaN and SiC, ten of this method's conduction edges were within about 0.8 eV, as often high as low. MgO's was about 3 eV too low, and that of an oxide of Al and Ti 1.5 eV too high. So a change in the barrier for electrons between insulators was no better than predicting none.", "caveats": ["By our own rule, a cell is partly crystallised if its cations' strongest Bragg peak is over half a perfect crystal's. Glassy ones have 0.15 to 0.4 of it, and some lie between.", "The hybrid's gaps of these glasses can miss those of real films by about 2 eV either way. Silica's is 9.9 eV against a measured 8.9 (Afanas'ev and Stesmans, 2000), and MgO's barriers on GaN are 2.3 eV for holes and 0.1 for electrons, against a measured 1.2 and 2.8 (Supardan and colleagues, 2019)."], "against_photoemission": "This very pair wasn't compared. In the check's ZrO₂ on GaN, the insulator's conduction edge over the channel's valence edge is 0.32 eV below one group's measured value, and the barrier for holes is 0.75 eV above one group's measured value. This design may miss by another amount.", "quench_ps": 13.8, "partly_crystallised": false, "strongest_bragg_peak_of_the_cations": 0.251, "barriers_ev": {"electrons": 1.452, "holes": 1.22}, "r2scan_gap_at_one_k_point_ev": 2.392, "largest_force_left_ev_angstrom": 0.099, "structure_from_learned_potential": {"lattice_angstrom": [[9.567, 5.524, 0.0], [-9.567, 5.524, 0.0], [0.0, 0.0, 45.086]], "sites_fractional": [["Ga", 0.9987, 0.5022, 0.6224], ["Ga", 0.1675, 0.8339, 0.6216], ["Ga", 0.0016, 0.999, 0.6198], ["Ga", 0.1649, 0.3282, 0.6205], ["Ga", 0.333, 0.6668, 0.6212], ["Ga", 0.3346, 0.1636, 0.6216], ["Ga", 0.4986, 0.4989, 0.6243], ["Ga", 0.6647, 0.8329, 0.6199], ["Ga", 0.5035, 0.9997, 0.6208], ["Ga", 0.6663, 0.3307, 0.6238], ["Ga", 0.8316, 0.6707, 0.6224], ["Ga", 0.8347, 0.1676, 0.6233], ["N", 0.1662, 0.6655, 0.6079], ["N", 0.3351, 0.9984, 0.6075], ["N", 0.169, 0.1644, 0.6069], ["N", 0.3331, 0.4984, 0.6083], ["N", 0.4983, 0.8315, 0.6067], ["N", 0.5009, 0.3341, 0.6094], ["N", 0.6627, 0.6636, 0.6083], ["N", 0.8339, 0.0013, 0.6078], ["N", 0.6695, 0.1681, 0.6077], ["N", 0.8297, 0.5008, 0.6089], ["N", 0.9994, 0.832, 0.6069], ["N", 0.0009, 0.3356, 0.6083], ["Ga", 0.1664, 0.6663, 0.5647], ["Ga", 0.3334, 0.9996, 0.5645], ["Ga", 0.1674, 0.1664, 0.564], ["Ga", 0.334, 0.5, 0.5649], ["Ga", 0.4995, 0.8331, 0.564], ["Ga", 0.5007, 0.3339, 0.5654], ["Ga", 0.6659, 0.6654, 0.5648], ["Ga", 0.8335, 0.0009, 0.5645], ["Ga", 0.6675, 0.1674, 0.5648], ["Ga", 0.8325, 0.4999, 0.5653], ["Ga", 0.9998, 0.8327, 0.5642], ["Ga", 0.9998, 0.3338, 0.5649], ["N", 0.0, 0.5, 0.5505], ["N", 0.1667, 0.8333, 0.5505], ["N", 0.0, 0.0, 0.5505], ["N", 0.1667, 0.3333, 0.5505], ["N", 0.3333, 0.6667, 0.5505], ["N", 0.3333, 0.1667, 0.5505], ["N", 0.5, 0.5, 0.5505], ["N", 0.6667, 0.8333, 0.5505], ["N", 0.5, 0.0, 0.5505], ["N", 0.6667, 0.3333, 0.5505], ["N", 0.8333, 0.6667, 0.5505], ["N", 0.8333, 0.1667, 0.5505], ["Ga", 0.0, 0.5, 0.5071], ["Ga", 0.1667, 0.8333, 0.5071], ["Ga", 0.0, 0.0, 0.5071], ["Ga", 0.1667, 0.3333, 0.5071], ["Ga", 0.3333, 0.6667, 0.5071], ["Ga", 0.3333, 0.1667, 0.5071], ["Ga", 0.5, 0.5, 0.5071], ["Ga", 0.6667, 0.8333, 0.5071], ["Ga", 0.5, 0.0, 0.5071], ["Ga", 0.6667, 0.3333, 0.5071], ["Ga", 0.8333, 0.6667, 0.5071], ["Ga", 0.8333, 0.1667, 0.5071], ["N", 0.1667, 0.6667, 0.4929], ["N", 0.3333, 1.0, 0.4929], ["N", 0.1667, 0.1667, 0.4929], ["N", 0.3333, 0.5, 0.4929], ["N", 0.5, 0.8333, 0.4929], ["N", 0.5, 0.3333, 0.4929], ["N", 0.6667, 0.6667, 0.4929], ["N", 0.8333, 1.0, 0.4929], ["N", 0.6667, 0.1667, 0.4929], ["N", 0.8333, 0.5, 0.4929], ["N", 0.0, 0.8333, 0.4929], ["N", 1.0, 0.3333, 0.4929], ["Ga", 0.1667, 0.6667, 0.4495], ["Ga", 0.3333, 1.0, 0.4495], ["Ga", 0.1667, 0.1667, 0.4495], ["Ga", 0.3333, 0.5, 0.4495], ["Ga", 0.5, 0.8333, 0.4495], ["Ga", 0.5, 0.3333, 0.4495], ["Ga", 0.6667, 0.6667, 0.4495], ["Ga", 0.8333, 1.0, 0.4495], ["Ga", 0.6667, 0.1667, 0.4495], ["Ga", 0.8333, 0.5, 0.4495], ["Ga", 0.0, 0.8333, 0.4495], ["Ga", 1.0, 0.3333, 0.4495], ["N", 0.0, 0.5, 0.4353], ["N", 0.1667, 0.8333, 0.4353], ["N", 0.0, 0.0, 0.4353], ["N", 0.1667, 0.3333, 0.4353], ["N", 0.3333, 0.6667, 0.4353], ["N", 0.3333, 0.1667, 0.4353], ["N", 0.5, 0.5, 0.4353], ["N", 0.6667, 0.8333, 0.4353], ["N", 0.5, 0.0, 0.4353], ["N", 0.6667, 0.3333, 0.4353], ["N", 0.8333, 0.6667, 0.4353], ["N", 0.8333, 0.1667, 0.4353], ["Ga", 0.0, 0.5, 0.3919], ["Ga", 0.1667, 0.8333, 0.3919], ["Ga", 0.0, 0.0, 0.3919], ["Ga", 0.1667, 0.3333, 0.3919], ["Ga", 0.3333, 0.6667, 0.3919], ["Ga", 0.3333, 0.1667, 0.3919], ["Ga", 0.5, 0.5, 0.3919], ["Ga", 0.6667, 0.8333, 0.3919], ["Ga", 0.5, 0.0, 0.3919], ["Ga", 0.6667, 0.3333, 0.3919], ["Ga", 0.8333, 0.6667, 0.3919], ["Ga", 0.8333, 0.1667, 0.3919], ["N", 0.1667, 0.6667, 0.3777], ["N", 0.3333, 1.0, 0.3777], ["N", 0.1667, 0.1667, 0.3777], ["N", 0.3333, 0.5, 0.3777], ["N", 0.5, 0.8333, 0.3777], ["N", 0.5, 0.3333, 0.3777], ["N", 0.6667, 0.6667, 0.3777], ["N", 0.8333, 1.0, 0.3777], ["N", 0.6667, 0.1667, 0.3777], ["N", 0.8333, 0.5, 0.3777], ["N", 0.0, 0.8333, 0.3777], ["N", 1.0, 0.3333, 0.3777], ["H", 0.3333, 1.0, 0.3551], ["H", 0.1667, 0.1667, 0.3551], ["H", 0.3333, 0.5, 0.3551], ["H", 0.5, 0.8333, 0.3551], ["H", 0.6667, 0.6667, 0.3551], ["H", 0.6667, 0.1667, 0.3551], ["H", 0.8333, 0.5, 0.3551], ["H", 0.0, 0.8333, 0.3551], ["H", 1.0, 0.3333, 0.3551], ["Ga", 0.0015, 0.4993, 0.0011], ["Ga", 0.1683, 0.8342, 0.0076], ["Ga", 0.9937, 0.9976, 0.0006], ["Ga", 0.1698, 0.3343, 0.0005], ["Ga", 0.3377, 0.6653, 0.9974], ["Ga", 0.3288, 0.1652, 0.0025], ["Ga", 0.5044, 0.4993, 0.9996], ["Ga", 0.6638, 0.8366, 0.9983], ["Ga", 0.5005, 0.0014, 0.9957], ["Ga", 0.6662, 0.3299, 0.0008], ["Ga", 0.8356, 0.6666, 0.001], ["Ga", 0.8372, 0.17, 0.9973], ["N", 0.1697, 0.6666, 0.0136], ["N", 0.3357, 0.0005, 0.0146], ["N", 0.1613, 0.1648, 0.0152], ["N", 0.3366, 0.4995, 0.0142], ["N", 0.4961, 0.8346, 0.0131], ["N", 0.5001, 0.3307, 0.0145], ["N", 0.6695, 0.6698, 0.0135], ["N", 0.8307, 0.0022, 0.014], ["N", 0.6685, 0.1647, 0.0131], ["N", 0.8337, 0.4987, 0.0147], ["N", 0.0007, 0.834, 0.015], ["N", 0.0026, 0.3338, 0.0142], ["Ga", 0.1678, 0.6648, 0.058], ["Ga", 0.3364, 0.0017, 0.0583], ["Ga", 0.1655, 0.1667, 0.058], ["Ga", 0.334, 0.5001, 0.0572], ["Ga", 0.4995, 0.8339, 0.0563], ["Ga", 0.5007, 0.3339, 0.0577], ["Ga", 0.6665, 0.6676, 0.057], ["Ga", 0.8322, 0.0006, 0.057], ["Ga", 0.6672, 0.1656, 0.0566], ["Ga", 0.8331, 0.4995, 0.0578], ["Ga", 0.9987, 0.8337, 0.0587], ["Ga", 0.9997, 0.332, 0.0574], ["N", 0.0, 0.5, 0.0718], ["N", 0.1667, 0.8333, 0.0718], ["N", 0.0, 0.0, 0.0718], ["N", 0.1667, 0.3333, 0.0718], ["N", 0.3333, 0.6667, 0.0718], ["N", 0.3333, 0.1667, 0.0718], ["N", 0.5, 0.5, 0.0718], ["N", 0.6667, 0.8333, 0.0718], ["N", 0.5, 0.0, 0.0718], ["N", 0.6667, 0.3333, 0.0718], ["N", 0.8333, 0.6667, 0.0718], ["N", 0.8333, 0.1667, 0.0718], ["Ga", 0.0, 0.5, 0.1152], ["Ga", 0.1667, 0.8333, 0.1152], ["Ga", 0.0, 0.0, 0.1152], ["Ga", 0.1667, 0.3333, 0.1152], ["Ga", 0.3333, 0.6667, 0.1152], ["Ga", 0.3333, 0.1667, 0.1152], ["Ga", 0.5, 0.5, 0.1152], ["Ga", 0.6667, 0.8333, 0.1152], ["Ga", 0.5, 0.0, 0.1152], ["Ga", 0.6667, 0.3333, 0.1152], ["Ga", 0.8333, 0.6667, 0.1152], ["Ga", 0.8333, 0.1667, 0.1152], ["N", 0.1667, 0.6667, 0.1294], ["N", 0.3333, 1.0, 0.1294], ["N", 0.1667, 0.1667, 0.1294], ["N", 0.3333, 0.5, 0.1294], ["N", 0.5, 0.8333, 0.1294], ["N", 0.5, 0.3333, 0.1294], ["N", 0.6667, 0.6667, 0.1294], ["N", 0.8333, 1.0, 0.1294], ["N", 0.6667, 0.1667, 0.1294], ["N", 0.8333, 0.5, 0.1294], ["N", 0.0, 0.8333, 0.1294], ["N", 1.0, 0.3333, 0.1294], ["Ga", 0.1667, 0.6667, 0.1728], ["Ga", 0.3333, 1.0, 0.1728], ["Ga", 0.1667, 0.1667, 0.1728], ["Ga", 0.3333, 0.5, 0.1728], ["Ga", 0.5, 0.8333, 0.1728], ["Ga", 0.5, 0.3333, 0.1728], ["Ga", 0.6667, 0.6667, 0.1728], ["Ga", 0.8333, 1.0, 0.1728], ["Ga", 0.6667, 0.1667, 0.1728], ["Ga", 0.8333, 0.5, 0.1728], ["Ga", 0.0, 0.8333, 0.1728], ["Ga", 1.0, 0.3333, 0.1728], ["N", 0.0, 0.5, 0.187], ["N", 0.1667, 0.8333, 0.187], ["N", 0.0, 0.0, 0.187], ["N", 0.1667, 0.3333, 0.187], ["N", 0.3333, 0.6667, 0.187], ["N", 0.3333, 0.1667, 0.187], ["N", 0.5, 0.5, 0.187], ["N", 0.6667, 0.8333, 0.187], ["N", 0.5, 0.0, 0.187], ["N", 0.6667, 0.3333, 0.187], ["N", 0.8333, 0.6667, 0.187], ["N", 0.8333, 0.1667, 0.187], ["Ga", 0.0, 0.5, 0.2304], ["Ga", 0.1667, 0.8333, 0.2304], ["Ga", 0.0, 0.0, 0.2304], ["Ga", 0.1667, 0.3333, 0.2304], ["Ga", 0.3333, 0.6667, 0.2304], ["Ga", 0.3333, 0.1667, 0.2304], ["Ga", 0.5, 0.5, 0.2304], ["Ga", 0.6667, 0.8333, 0.2304], ["Ga", 0.5, 0.0, 0.2304], ["Ga", 0.6667, 0.3333, 0.2304], ["Ga", 0.8333, 0.6667, 0.2304], ["Ga", 0.8333, 0.1667, 0.2304], ["N", 0.1667, 0.6667, 0.2446], ["N", 0.3333, 1.0, 0.2446], ["N", 0.1667, 0.1667, 0.2446], ["N", 0.3333, 0.5, 0.2446], ["N", 0.5, 0.8333, 0.2446], ["N", 0.5, 0.3333, 0.2446], ["N", 0.6667, 0.6667, 0.2446], ["N", 0.8333, 1.0, 0.2446], ["N", 0.6667, 0.1667, 0.2446], ["N", 0.8333, 0.5, 0.2446], ["N", 0.0, 0.8333, 0.2446], ["N", 1.0, 0.3333, 0.2446], ["H", 0.3333, 1.0, 0.2672], ["H", 0.1667, 0.1667, 0.2672], ["H", 0.3333, 0.5, 0.2672], ["H", 0.5, 0.8333, 0.2672], ["H", 0.6667, 0.6667, 0.2672], ["H", 0.6667, 0.1667, 0.2672], ["H", 0.8333, 0.5, 0.2672], ["H", 0.0, 0.8333, 0.2672], ["H", 1.0, 0.3333, 0.2672], ["O", 0.0172, 0.879, 0.8245], ["O", 0.3324, 0.6314, 0.9578], ["O", 0.681, 0.8905, 0.7152], ["Zr", 0.8486, 0.3313, 0.6899], ["O", 0.9941, 0.5255, 0.8255], ["O", 0.9007, 0.0904, 0.8258], ["O", 0.6775, 0.2108, 0.7172], ["O", 0.9998, 0.4944, 0.96], ["O", 0.6168, 0.3874, 0.7664], ["O", 0.3244, 0.3042, 0.9098], ["Zr", 0.0236, 0.355, 0.9319], ["Zr", 0.0114, 0.5562, 0.75], ["O", 0.9813, 0.0607, 0.7139], ["O", 0.1798, 0.3113, 0.6611], ["Zr", 0.8687, 0.4852, 0.8643], ["O", 0.0826, 0.2863, 0.7877], ["Sr", 0.4405, 0.0766, 0.8195], ["Zr", 0.4957, 0.1447, 0.6907], ["O", 0.3352, 0.1449, 0.6628], ["O", 0.5958, 0.922, 0.8722], ["O", 0.1461, 0.8169, 0.6615], ["O", 0.3465, 0.6644, 0.6626], ["Zr", 0.5841, 0.529, 0.8699], ["O", 0.677, 0.3412, 0.9592], ["Zr", 0.9923, 0.6918, 0.6864], ["Zr", 0.0916, 0.7392, 0.8178], ["O", 0.1388, 0.1107, 0.8532], ["O", 0.0134, 0.379, 0.7207], ["O", 0.3701, 0.5973, 0.8075], ["Zr", 0.3726, 0.5074, 0.9337], ["O", 0.2818, 0.8295, 0.8323], ["O", 0.1568, 0.9936, 0.9079], ["Zr", 0.317, 0.4835, 0.685], ["O", 0.8645, 0.2, 0.956], ["O", 0.8921, 0.9039, 0.7761], ["Zr", 0.4109, 0.6334, 0.7635], ["O", 0.8529, 0.1935, 0.6635], ["O", 0.2024, 0.4663, 0.9024], ["Zr", 0.0602, 0.0697, 0.8083], ["O", 0.8344, 0.7036, 0.6634], ["Sr", 0.4689, 0.2033, 0.9305], ["O", 0.1293, 0.3631, 0.8404], ["Zr", 0.7317, 0.9116, 0.8477], ["O", 0.4496, 0.1004, 0.7642], ["Zr", 0.8302, 0.4962, 0.9389], ["O", 0.1923, 0.8996, 0.7795], ["Zr", 0.8344, 0.8924, 0.6884], ["O", 0.3882, 0.4145, 0.8517], ["O", 0.2268, 0.3065, 0.7167], ["Zr", 0.1364, 0.1219, 0.9371], ["O", 0.6593, 0.3044, 0.6651], ["O", 0.2224, 0.0376, 0.7222], ["Sr", 0.3758, 0.692, 0.8584], ["O", 0.5113, 0.4911, 0.959], ["O", 0.6891, 0.1815, 0.804], ["Zr", 0.7074, 0.9091, 0.766], ["O", 0.0096, 0.7104, 0.8639], ["O", 0.8905, 0.3838, 0.7743], ["O", 0.1254, 0.1061, 0.7632], ["O", 0.4868, 0.8509, 0.7613], ["Zr", 0.1753, 0.1395, 0.6891], ["Sr", 0.6668, 0.0156, 0.9273], ["Zr", 0.039, 0.8902, 0.7494], ["O", 0.1159, 0.7589, 0.7254], ["O", 0.4989, 0.03, 0.9561], ["O", 0.8336, 0.2942, 0.8548], ["O", 0.2203, 0.6517, 0.7612], ["O", 0.9569, 0.675, 0.7753], ["O", 0.1722, 0.3297, 0.9581], ["Zr", 0.2855, 0.3914, 0.8109], ["O", 0.8901, 0.7813, 0.716], ["Sr", 0.7577, 0.7583, 0.9295], ["O", 0.648, 0.8819, 0.8076], ["Sr", 0.6428, 0.5246, 0.7188], ["O", 0.8682, 0.5138, 0.7158], ["O", 0.8584, 0.8877, 0.8813], ["Zr", 0.349, 0.223, 0.7551], ["O", 0.7339, 0.5251, 0.9012], ["O", 0.9166, 0.43, 0.9061], ["O", 0.9782, 0.9824, 0.96], ["O", 0.9731, 0.5118, 0.6634], ["Sr", 0.7276, 0.6132, 0.798], ["Zr", 0.0237, 0.2236, 0.744], ["O", 0.6585, 0.8506, 0.9587], ["O", 0.4077, 0.6384, 0.7161], ["Zr", 0.6774, 0.2478, 0.7636], ["Zr", 0.0401, 0.9102, 0.8722], ["O", 0.8652, 0.6662, 0.9604], ["O", 0.6478, 0.6927, 0.8447], ["O", 0.4825, 0.4973, 0.6664], ["O", 0.2925, 0.1463, 0.963], ["O", 0.4598, 0.2772, 0.7156], ["O", 0.6977, 0.4666, 0.8434], ["O", 0.4199, 0.9417, 0.7106], ["O", 0.8238, 0.1187, 0.7564], ["O", 0.517, 0.6177, 0.9013], ["Zr", 0.1879, 0.2974, 0.8773], ["Zr", 0.3215, 0.8758, 0.7499], ["O", 0.5178, 0.9954, 0.6612], ["O", 0.0085, 0.0054, 0.6611], ["O", 0.0283, 0.1906, 0.9075], ["O", 0.6157, 0.6891, 0.7601], ["Zr", 0.9097, 0.2912, 0.816], ["Zr", 0.5068, 0.8353, 0.6893], ["O", 0.3005, 0.2084, 0.8036], ["O", 0.6619, 0.8383, 0.6609], ["O", 0.3662, 0.4216, 0.7662]]}, "structure_after_r2scan": {"lattice_angstrom": [[9.567, 5.524, 0.0], [-9.567, 5.524, 0.0], [0.0, 0.0, 45.086]], "sites_fractional": [["Ga", 0.9988, 0.5025, 0.6226], ["Ga", 0.1672, 0.8335, 0.6219], ["Ga", 0.0014, 0.9986, 0.62], ["Ga", 0.1649, 0.3282, 0.6208], ["Ga", 0.3331, 0.6664, 0.6213], ["Ga", 0.3343, 0.1632, 0.6219], ["Ga", 0.4989, 0.4986, 0.6245], ["Ga", 0.6648, 0.8329, 0.6202], ["Ga", 0.5035, 0.9997, 0.6209], ["Ga", 0.6662, 0.3307, 0.6238], ["Ga", 0.8314, 0.6704, 0.6227], ["Ga", 0.8346, 0.1678, 0.6234], ["N", 0.1664, 0.6655, 0.608], ["N", 0.3349, 0.9982, 0.6077], ["N", 0.1689, 0.1643, 0.6071], ["N", 0.3336, 0.4982, 0.6084], ["N", 0.4985, 0.8315, 0.6069], ["N", 0.5006, 0.3336, 0.6094], ["N", 0.6628, 0.6638, 0.6084], ["N", 0.8341, 0.0014, 0.608], ["N", 0.6695, 0.1681, 0.6078], ["N", 0.8299, 0.5009, 0.609], ["N", 0.9994, 0.8317, 0.6071], ["N", 0.0011, 0.3358, 0.6084], ["Ga", 0.1665, 0.6664, 0.5648], ["Ga", 0.3334, 0.9996, 0.5647], ["Ga", 0.1674, 0.1664, 0.5642], ["Ga", 0.334, 0.5, 0.565], ["Ga", 0.4995, 0.8332, 0.5641], ["Ga", 0.5006, 0.3339, 0.5655], ["Ga", 0.666, 0.6655, 0.5649], ["Ga", 0.8335, 0.001, 0.5646], ["Ga", 0.6675, 0.1674, 0.5649], ["Ga", 0.8325, 0.5, 0.5654], ["Ga", 0.9998, 0.8327, 0.5644], ["Ga", 0.9999, 0.3339, 0.565], ["N", 0.0, 0.5, 0.5505], ["N", 0.1667, 0.8333, 0.5505], ["N", 0.0, 0.0, 0.5505], ["N", 0.1667, 0.3333, 0.5505], ["N", 0.3333, 0.6667, 0.5505], ["N", 0.3333, 0.1667, 0.5505], ["N", 0.5, 0.5, 0.5505], ["N", 0.6667, 0.8333, 0.5505], ["N", 0.5, 0.0, 0.5505], ["N", 0.6667, 0.3333, 0.5505], ["N", 0.8333, 0.6667, 0.5505], ["N", 0.8333, 0.1667, 0.5505], ["Ga", 0.0, 0.5, 0.5071], ["Ga", 0.1667, 0.8333, 0.5071], ["Ga", 0.0, 0.0, 0.5071], ["Ga", 0.1667, 0.3333, 0.5071], ["Ga", 0.3333, 0.6667, 0.5071], ["Ga", 0.3333, 0.1667, 0.5071], ["Ga", 0.5, 0.5, 0.5071], ["Ga", 0.6667, 0.8333, 0.5071], ["Ga", 0.5, 0.0, 0.5071], ["Ga", 0.6667, 0.3333, 0.5071], ["Ga", 0.8333, 0.6667, 0.5071], ["Ga", 0.8333, 0.1667, 0.5071], ["N", 0.1667, 0.6667, 0.4929], ["N", 0.3333, 1.0, 0.4929], ["N", 0.1667, 0.1667, 0.4929], ["N", 0.3333, 0.5, 0.4929], ["N", 0.5, 0.8333, 0.4929], ["N", 0.5, 0.3333, 0.4929], ["N", 0.6667, 0.6667, 0.4929], ["N", 0.8333, 1.0, 0.4929], ["N", 0.6667, 0.1667, 0.4929], ["N", 0.8333, 0.5, 0.4929], ["N", 0.0, 0.8333, 0.4929], ["N", 1.0, 0.3333, 0.4929], ["Ga", 0.1667, 0.6667, 0.4495], ["Ga", 0.3333, 1.0, 0.4495], ["Ga", 0.1667, 0.1667, 0.4495], ["Ga", 0.3333, 0.5, 0.4495], ["Ga", 0.5, 0.8333, 0.4495], ["Ga", 0.5, 0.3333, 0.4495], ["Ga", 0.6667, 0.6667, 0.4495], ["Ga", 0.8333, 1.0, 0.4495], ["Ga", 0.6667, 0.1667, 0.4495], ["Ga", 0.8333, 0.5, 0.4495], ["Ga", 0.0, 0.8333, 0.4495], ["Ga", 1.0, 0.3333, 0.4495], ["N", 0.0, 0.5, 0.4353], ["N", 0.1667, 0.8333, 0.4353], ["N", 0.0, 0.0, 0.4353], ["N", 0.1667, 0.3333, 0.4353], ["N", 0.3333, 0.6667, 0.4353], ["N", 0.3333, 0.1667, 0.4353], ["N", 0.5, 0.5, 0.4353], ["N", 0.6667, 0.8333, 0.4353], ["N", 0.5, 0.0, 0.4353], ["N", 0.6667, 0.3333, 0.4353], ["N", 0.8333, 0.6667, 0.4353], ["N", 0.8333, 0.1667, 0.4353], ["Ga", 0.0, 0.5, 0.3919], ["Ga", 0.1667, 0.8333, 0.3919], ["Ga", 0.0, 0.0, 0.3919], ["Ga", 0.1667, 0.3333, 0.3919], ["Ga", 0.3333, 0.6667, 0.3919], ["Ga", 0.3333, 0.1667, 0.3919], ["Ga", 0.5, 0.5, 0.3919], ["Ga", 0.6667, 0.8333, 0.3919], ["Ga", 0.5, 0.0, 0.3919], ["Ga", 0.6667, 0.3333, 0.3919], ["Ga", 0.8333, 0.6667, 0.3919], ["Ga", 0.8333, 0.1667, 0.3919], ["N", 0.1667, 0.6667, 0.3777], ["N", 0.3333, 1.0, 0.3777], ["N", 0.1667, 0.1667, 0.3777], ["N", 0.3333, 0.5, 0.3777], ["N", 0.5, 0.8333, 0.3777], ["N", 0.5, 0.3333, 0.3777], ["N", 0.6667, 0.6667, 0.3777], ["N", 0.8333, 1.0, 0.3777], ["N", 0.6667, 0.1667, 0.3777], ["N", 0.8333, 0.5, 0.3777], ["N", 0.0, 0.8333, 0.3777], ["N", 1.0, 0.3333, 0.3777], ["H", 0.3333, 1.0, 0.3551], ["H", 0.1667, 0.1667, 0.3551], ["H", 0.3333, 0.5, 0.3551], ["H", 0.5, 0.8333, 0.3551], ["H", 0.6667, 0.6667, 0.3551], ["H", 0.6667, 0.1667, 0.3551], ["H", 0.8333, 0.5, 0.3551], ["H", 0.0, 0.8333, 0.3551], ["H", 1.0, 0.3333, 0.3551], ["Ga", 0.0012, 0.5002, 0.0012], ["Ga", 0.1681, 0.8351, 0.0072], ["Ga", 0.994, 0.9992, 0.0008], ["Ga", 0.1691, 0.3352, 0.0005], ["Ga", 0.3379, 0.6664, 0.9979], ["Ga", 0.328, 0.1655, 0.0024], ["Ga", 0.5029, 0.4987, 0.9997], ["Ga", 0.6638, 0.8376, 0.9985], ["Ga", 0.5007, 0.0034, 0.996], ["Ga", 0.6672, 0.3316, 0.0011], ["Ga", 0.8353, 0.6683, 0.0011], ["Ga", 0.8365, 0.1704, 0.9973], ["N", 0.1696, 0.6676, 0.0137], ["N", 0.3352, 0.0012, 0.0147], ["N", 0.1613, 0.1661, 0.0153], ["N", 0.3362, 0.5, 0.0144], ["N", 0.4963, 0.836, 0.0133], ["N", 0.4998, 0.3307, 0.0146], ["N", 0.6684, 0.6697, 0.0135], ["N", 0.8309, 0.0032, 0.0142], ["N", 0.6691, 0.1662, 0.0134], ["N", 0.8343, 0.5007, 0.0149], ["N", 0.0009, 0.8353, 0.0151], ["N", 0.0021, 0.3347, 0.0142], ["Ga", 0.1678, 0.6651, 0.0579], ["Ga", 0.3363, 0.0017, 0.0582], ["Ga", 0.1654, 0.167, 0.058], ["Ga", 0.3338, 0.5, 0.0572], ["Ga", 0.4995, 0.8341, 0.0564], ["Ga", 0.5006, 0.3339, 0.0577], ["Ga", 0.6663, 0.6676, 0.0569], ["Ga", 0.8321, 0.0008, 0.057], ["Ga", 0.6673, 0.1658, 0.0566], ["Ga", 0.8331, 0.4998, 0.0578], ["Ga", 0.9987, 0.8338, 0.0586], ["Ga", 0.9996, 0.3321, 0.0573], ["N", 0.0, 0.5, 0.0718], ["N", 0.1667, 0.8333, 0.0718], ["N", 0.0, 0.0, 0.0718], ["N", 0.1667, 0.3333, 0.0718], ["N", 0.3333, 0.6667, 0.0718], ["N", 0.3333, 0.1667, 0.0718], ["N", 0.5, 0.5, 0.0718], ["N", 0.6667, 0.8333, 0.0718], ["N", 0.5, 0.0, 0.0718], ["N", 0.6667, 0.3333, 0.0718], ["N", 0.8333, 0.6667, 0.0718], ["N", 0.8333, 0.1667, 0.0718], ["Ga", 0.0, 0.5, 0.1152], ["Ga", 0.1667, 0.8333, 0.1152], ["Ga", 0.0, 0.0, 0.1152], ["Ga", 0.1667, 0.3333, 0.1152], ["Ga", 0.3333, 0.6667, 0.1152], ["Ga", 0.3333, 0.1667, 0.1152], ["Ga", 0.5, 0.5, 0.1152], ["Ga", 0.6667, 0.8333, 0.1152], ["Ga", 0.5, 0.0, 0.1152], ["Ga", 0.6667, 0.3333, 0.1152], ["Ga", 0.8333, 0.6667, 0.1152], ["Ga", 0.8333, 0.1667, 0.1152], ["N", 0.1667, 0.6667, 0.1294], ["N", 0.3333, 1.0, 0.1294], ["N", 0.1667, 0.1667, 0.1294], ["N", 0.3333, 0.5, 0.1294], ["N", 0.5, 0.8333, 0.1294], ["N", 0.5, 0.3333, 0.1294], ["N", 0.6667, 0.6667, 0.1294], ["N", 0.8333, 1.0, 0.1294], ["N", 0.6667, 0.1667, 0.1294], ["N", 0.8333, 0.5, 0.1294], ["N", 0.0, 0.8333, 0.1294], ["N", 1.0, 0.3333, 0.1294], ["Ga", 0.1667, 0.6667, 0.1728], ["Ga", 0.3333, 1.0, 0.1728], ["Ga", 0.1667, 0.1667, 0.1728], ["Ga", 0.3333, 0.5, 0.1728], ["Ga", 0.5, 0.8333, 0.1728], ["Ga", 0.5, 0.3333, 0.1728], ["Ga", 0.6667, 0.6667, 0.1728], ["Ga", 0.8333, 1.0, 0.1728], ["Ga", 0.6667, 0.1667, 0.1728], ["Ga", 0.8333, 0.5, 0.1728], ["Ga", 0.0, 0.8333, 0.1728], ["Ga", 1.0, 0.3333, 0.1728], ["N", 0.0, 0.5, 0.187], ["N", 0.1667, 0.8333, 0.187], ["N", 0.0, 0.0, 0.187], ["N", 0.1667, 0.3333, 0.187], ["N", 0.3333, 0.6667, 0.187], ["N", 0.3333, 0.1667, 0.187], ["N", 0.5, 0.5, 0.187], ["N", 0.6667, 0.8333, 0.187], ["N", 0.5, 0.0, 0.187], ["N", 0.6667, 0.3333, 0.187], ["N", 0.8333, 0.6667, 0.187], ["N", 0.8333, 0.1667, 0.187], ["Ga", 0.0, 0.5, 0.2304], ["Ga", 0.1667, 0.8333, 0.2304], ["Ga", 0.0, 0.0, 0.2304], ["Ga", 0.1667, 0.3333, 0.2304], ["Ga", 0.3333, 0.6667, 0.2304], ["Ga", 0.3333, 0.1667, 0.2304], ["Ga", 0.5, 0.5, 0.2304], ["Ga", 0.6667, 0.8333, 0.2304], ["Ga", 0.5, 0.0, 0.2304], ["Ga", 0.6667, 0.3333, 0.2304], ["Ga", 0.8333, 0.6667, 0.2304], ["Ga", 0.8333, 0.1667, 0.2304], ["N", 0.1667, 0.6667, 0.2446], ["N", 0.3333, 1.0, 0.2446], ["N", 0.1667, 0.1667, 0.2446], ["N", 0.3333, 0.5, 0.2446], ["N", 0.5, 0.8333, 0.2446], ["N", 0.5, 0.3333, 0.2446], ["N", 0.6667, 0.6667, 0.2446], ["N", 0.8333, 1.0, 0.2446], ["N", 0.6667, 0.1667, 0.2446], ["N", 0.8333, 0.5, 0.2446], ["N", 0.0, 0.8333, 0.2446], ["N", 1.0, 0.3333, 0.2446], ["H", 0.3333, 1.0, 0.2672], ["H", 0.1667, 0.1667, 0.2672], ["H", 0.3333, 0.5, 0.2672], ["H", 0.5, 0.8333, 0.2672], ["H", 0.6667, 0.6667, 0.2672], ["H", 0.6667, 0.1667, 0.2672], ["H", 0.8333, 0.5, 0.2672], ["H", 0.0, 0.8333, 0.2672], ["H", 1.0, 0.3333, 0.2672], ["O", 0.021, 0.8839, 0.8243], ["O", 0.3332, 0.6342, 0.9583], ["O", 0.6788, 0.8889, 0.7155], ["Zr", 0.8486, 0.3326, 0.6897], ["O", 0.9861, 0.5236, 0.8259], ["O", 0.8952, 0.0923, 0.8265], ["O", 0.678, 0.2127, 0.717], ["O", 0.999, 0.4963, 0.9602], ["O", 0.6157, 0.389, 0.7663], ["O", 0.3193, 0.304, 0.9101], ["Zr", 0.0196, 0.3547, 0.932], ["Zr", 0.0084, 0.5542, 0.7498], ["O", 0.9782, 0.0654, 0.7133], ["O", 0.1782, 0.3117, 0.6614], ["Zr", 0.8628, 0.485, 0.8646], ["O", 0.0784, 0.2834, 0.7887], ["Sr", 0.4289, 0.0699, 0.8182], ["Zr", 0.4964, 0.1457, 0.6906], ["O", 0.3343, 0.1455, 0.6631], ["O", 0.5902, 0.9191, 0.8729], ["O", 0.1464, 0.8178, 0.6618], ["O", 0.3466, 0.6638, 0.6627], ["Zr", 0.5806, 0.5303, 0.87], ["O", 0.6808, 0.3475, 0.96], ["Zr", 0.9915, 0.6928, 0.6865], ["Zr", 0.086, 0.7375, 0.818], ["O", 0.132, 0.1142, 0.8532], ["O", 0.0107, 0.379, 0.721], ["O", 0.3678, 0.5963, 0.8076], ["Zr", 0.3699, 0.5088, 0.9339], ["O", 0.274, 0.8249, 0.8336], ["O", 0.1509, 0.9927, 0.9077], ["Zr", 0.3174, 0.4832, 0.6851], ["O", 0.8606, 0.1995, 0.9563], ["O", 0.8884, 0.9013, 0.7771], ["Zr", 0.4065, 0.6314, 0.7635], ["O", 0.8509, 0.1926, 0.6636], ["O", 0.1999, 0.4676, 0.9032], ["Zr", 0.0537, 0.0717, 0.8082], ["O", 0.8335, 0.7026, 0.6636], ["Sr", 0.4739, 0.2173, 0.9312], ["O", 0.1299, 0.3712, 0.841], ["Zr", 0.7263, 0.9121, 0.8477], ["O", 0.4453, 0.1, 0.7639], ["Zr", 0.8314, 0.5013, 0.9389], ["O", 0.1924, 0.8969, 0.7798], ["Zr", 0.8338, 0.8944, 0.6887], ["O", 0.3846, 0.4153, 0.8521], ["O", 0.2271, 0.3055, 0.717], ["Zr", 0.1348, 0.1226, 0.9367], ["O", 0.6595, 0.3064, 0.6651], ["O", 0.2168, 0.0359, 0.7225], ["Sr", 0.3692, 0.6891, 0.8579], ["O", 0.5044, 0.4855, 0.9593], ["O", 0.6837, 0.1826, 0.804], ["Zr", 0.7033, 0.9067, 0.7661], ["O", 0.9999, 0.7094, 0.8638], ["O", 0.8872, 0.3827, 0.7743], ["O", 0.1189, 0.1037, 0.7631], ["O", 0.4828, 0.8494, 0.7616], ["Zr", 0.1732, 0.1393, 0.6891], ["Sr", 0.66, 0.0138, 0.927], ["Zr", 0.036, 0.8871, 0.7504], ["O", 0.1146, 0.7581, 0.7256], ["O", 0.4997, 0.0371, 0.9568], ["O", 0.8266, 0.2936, 0.8552], ["O", 0.2166, 0.6483, 0.7611], ["O", 0.9544, 0.6741, 0.7756], ["O", 0.1693, 0.3312, 0.9585], ["Zr", 0.2813, 0.3902, 0.8109], ["O", 0.891, 0.7843, 0.7162], ["Sr", 0.7584, 0.7641, 0.9288], ["O", 0.6432, 0.8825, 0.8076], ["Sr", 0.6407, 0.524, 0.7183], ["O", 0.8668, 0.5152, 0.7155], ["O", 0.8561, 0.8914, 0.8809], ["Zr", 0.3427, 0.2224, 0.7547], ["O", 0.7285, 0.5235, 0.9018], ["O", 0.9147, 0.4314, 0.9063], ["O", 0.9784, 0.9853, 0.9603], ["O", 0.9749, 0.5133, 0.6635], ["Sr", 0.7208, 0.6087, 0.7977], ["Zr", 0.0208, 0.2234, 0.7443], ["O", 0.6576, 0.8522, 0.9591], ["O", 0.4078, 0.638, 0.716], ["Zr", 0.6726, 0.2477, 0.7635], ["Zr", 0.0368, 0.9121, 0.8715], ["O", 0.8634, 0.67, 0.9606], ["O", 0.6459, 0.6939, 0.845], ["O", 0.4825, 0.4965, 0.6666], ["O", 0.2902, 0.1464, 0.963], ["O", 0.4576, 0.2753, 0.7158], ["O", 0.6907, 0.465, 0.844], ["O", 0.422, 0.9439, 0.7107], ["O", 0.8225, 0.1168, 0.7572], ["O", 0.5161, 0.6188, 0.9021], ["Zr", 0.1843, 0.3, 0.8772], ["Zr", 0.3185, 0.8742, 0.7494], ["O", 0.5172, 0.996, 0.6613], ["O", 0.0078, 0.0042, 0.6611], ["O", 0.0256, 0.1923, 0.9078], ["O", 0.6116, 0.6874, 0.7604], ["Zr", 0.9018, 0.2908, 0.8161], ["Zr", 0.5058, 0.8353, 0.6892], ["O", 0.2949, 0.2064, 0.8034], ["O", 0.6618, 0.839, 0.6611], ["O", 0.3612, 0.4202, 0.7665]]}, "definitions": "The barrier for holes is the channel's valence edge less the insulator's, and that for electrons is the insulator's conduction edge less the channel's. By our own rule, the glass's valence edge passes over one filled level for every 20 anions, which in oxides usually puts it 0.2 to 0.7 eV under the highest, and with nitrogen can put it further. Its conduction edge passes over up to as many empty levels that are spread over fewer than ten atoms.", "run_times": ["r²SCAN and HSE06 on the channel's crystal (4 atoms): 11 s on 16 vCPUs (Intel Xeon).", "melt, quench and vibrations of the glass with PET-MAD, 6 runs (98 atoms): 1,783 to 4,442 s each on 4 vCPUs (AMD EPYC).", "r²SCAN relaxation of the glass in the DFT code, 6 runs (98 atoms): 86 to 854 s each on 16 vCPUs (AMD EPYC).", "levels of the glass in the DFT code, once with HSE06 and twice with dielectric-dependent PBE0, 6 runs (98 atoms): 192 to 297 s each on 16 vCPUs (AMD EPYC, Intel Xeon).", "melt and quench of the insulator on the channel with PET-MAD, 10 runs (275 atoms): 1,484 to 3,300 s each on 16 vCPUs (AMD EPYC).", "r²SCAN relaxation of the stack in the DFT code, 10 runs (365 atoms): 308 to 702 s each on 16 vCPUs (AMD EPYC, Intel Xeon)."]}